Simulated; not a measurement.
{"formula": "BiVO2(SeO3)2", "space_group": "P2_1/c", "property": "the band gap in the modified Becke–Johnson potential, a semilocal stand-in for a hybrid", "method": {"name": "the mBJ potential, starting from the crystal as relaxed in r²SCAN", "program": "VASP 6.6.1", "run_in": "mBJ", "in_general": "Tran and Blaha's potential (2009) is made for gaps. It is self-consistent on the ground state's structure and magnetic order, without spin–orbit coupling. In our tests against measured gaps, it erred by 0.2 eV without bias for 29 common s–p semiconductors, where r²SCAN was 0.55 too low. mBJ averaged 0.7 too low for wide-gap insulators, 0.4 for empty d shells and 1.3 for copper(I). Open d shells can be far off. VASP gives the potential and its levels, and our own scripts find the band edges.", "caveats": ["The authors of mBJ fitted its two parameters to the measured band gaps of 23 solids, and this crystal may have been among them."]}, "values": {"band_gap_in_mBJ_in_eV": 2.69, "excess_of_the_least_direct_gap_over_the_band_gap_in_mBJ_in_eV": 0.17}, "structure": {"cell": {"a": 6.836, "b": 7.13, "c": 27.323, "beta": 90.32}, "sites": [["Bi", "4e", 0.0726, 0.234, 0.2876], ["Bi", "4e", 0.3831, 0.7288, 0.3197], ["V", "4e", 0.3692, 0.0387, 0.5565], ["V", "4e", 0.394, 0.5216, 0.5583], ["Se", "4e", 0.0193, 0.2497, 0.4244], ["Se", "4e", 0.111, 0.2336, 0.1686], ["Se", "4e", 0.2096, 0.7488, 0.9565], ["Se", "4e", 0.4577, 0.7343, 0.1824], ["O", "4e", 0.0111, 0.5911, 0.8015], ["O", "4e", 0.0269, 0.564, 0.3033], ["O", "4e", 0.0424, 0.7373, 0.1352], ["O", "4e", 0.1065, 0.5617, 0.0522], ["O", "4e", 0.1122, 0.5586, 0.5561], ["O", "4e", 0.2006, 0.7443, 0.396], ["O", "4e", 0.3062, 0.2471, 0.0375], ["O", "4e", 0.3081, 0.2213, 0.2077], ["O", "4e", 0.3076, 0.7314, 0.2319], ["O", "4e", 0.3617, 0.5606, 0.4712], ["O", "4e", 0.3642, 0.558, 0.968], ["O", "4e", 0.3721, 0.0622, 0.3055], ["O", "4e", 0.373, 0.0947, 0.803], ["O", "4e", 0.4075, 0.0698, 0.6145], ["O", "4e", 0.4318, 0.0432, 0.1148], ["O", "4e", 0.4374, 0.7515, 0.5585]], "relaxed_in": "r²SCAN", "starting_structure": "a measured one from the Crystallography Open Database"}, "notes_on_the_results": {"notes": ["Band gap in mBJ, by VASP, on the structure that r²SCAN gave: 2.69 eV, indirect, from a point near k = (0.5, 0.47, −0.17) to Γ. The least direct gap is 2.87 eV, at the zone-boundary point k = (0.5, 0, 0). Here k is in the reciprocal axes of the conventional cell.", "The potential's strength c, which follows from the cell's mean of |∇ρ|/ρ, is 1.42. Becke and Johnson's own potential has c = 1.", "Band gap in r²SCAN itself, by our DFT code in the ground state: 2.53 eV, indirect, from a point near k = (0.5, 0.46, −0.1) to Γ."]}, "run_times": {"this_calculation": ["VASP, mBJ ground state and band-edge search (96 atoms, 12 k-points): 4.1 h on 60 vCPUs (AMD EPYC)."]}}